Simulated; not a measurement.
{"formula": "Na2CuHgBr6", "space_group": "P1", "property": "electric field gradients and quadrupole couplings", "method": {"name": "r²SCAN+U+rVV10 (U = 3 eV on Cu)", "program": "dft", "known_error": "These runs use the DFT code's usual PAW data, as the ground state did."}, "notes": ["The gradients are for atoms at rest. Vzz is the tensor's principal value of largest size. A coupling is the size of eQVzz/h, for the isotope's tabulated quadrupole moment Q (Stone, IAEA, INDC(NDS)-0833, 2021). A site's number counts its element's sites in the structure's order.", "Spin–orbit coupling is left out, which can move the gradients at and beside Hg. In our tests it moved some heavy elements' by next to nothing, and Bi's in Bi₂Se₃ by over half.", "We haven't compared a gradient at Hg with measurement, so the known error doesn't cover it.", "The gradients are those of the magnetic state, whose order, uneven filling of the orbitals or slight distortion can give a site a gradient or an asymmetry that the structure's symmetry forbids. Where it makes a site's atoms differ, the largest is given. An NQR line leaves out the hyperfine field of that order, which would split it.", "The remaining notes are on the crystal's structure and ground state.", "In our tests on five chlorides and bromides, the gap in r²SCAN with a U was up to 1.5 eV too narrow.", "r²SCAN+U+rVV10 can choose the wrong magnetic order, or give one to a crystal that really has none."], "caution": "The crystal's structure or ground state is in some doubt; see the notes after the results.", "values": {"sites": {"Na1": {"Vzz_1e21_V_per_m2": 0.33, "asymmetry": 0.74, "isotope": "23Na", "quadrupole_coupling_size_MHz": 0.829, "highest_NQR_line_MHz": 0.451}, "Na2": {"Vzz_1e21_V_per_m2": -0.34, "asymmetry": 0.27, "isotope": "23Na", "quadrupole_coupling_size_MHz": 0.857, "highest_NQR_line_MHz": 0.434}, "Cu": {"Vzz_1e21_V_per_m2": -9.58, "asymmetry": 0.02, "isotope": "63Cu", "quadrupole_coupling_size_MHz": 50.9, "highest_NQR_line_MHz": 25.5}, "Hg": {"Vzz_1e21_V_per_m2": -38.6, "asymmetry": 0.09, "Vzz_axis": "towards a neighbouring Br", "isotope": "201Hg", "quadrupole_coupling_size_MHz": 361, "highest_NQR_line_MHz": 181}, "Br1": {"Vzz_1e21_V_per_m2": 29.1, "asymmetry": 0.54, "isotope": "79Br", "quadrupole_coupling_size_MHz": 217, "highest_NQR_line_MHz": 114}, "Br2": {"Vzz_1e21_V_per_m2": 42.2, "asymmetry": 0.19, "isotope": "79Br", "quadrupole_coupling_size_MHz": 315, "highest_NQR_line_MHz": 158}, "Br3": {"Vzz_1e21_V_per_m2": 28.5, "asymmetry": 0.17, "isotope": "79Br", "quadrupole_coupling_size_MHz": 212, "highest_NQR_line_MHz": 107}, "Br4": {"Vzz_1e21_V_per_m2": 29.8, "asymmetry": 0.32, "isotope": "79Br", "quadrupole_coupling_size_MHz": 223, "highest_NQR_line_MHz": 113}, "Br5": {"Vzz_1e21_V_per_m2": 43.2, "asymmetry": 0.19, "isotope": "79Br", "quadrupole_coupling_size_MHz": 323, "highest_NQR_line_MHz": 162}, "Br6": {"Vzz_1e21_V_per_m2": 31.2, "asymmetry": 0.23, "isotope": "79Br", "quadrupole_coupling_size_MHz": 233, "highest_NQR_line_MHz": 117}}}, "structure": {"cell": {"a": 6.845, "b": 7.101, "c": 7.303, "alpha": 67.04, "beta": 64.49, "gamma": 64.53}, "sites": [["Na", "1a", 0, 0, 0], ["Na", "1a", 0.4579, 0.5271, 0.5273], ["Cu", "1a", 0.6723, 0.6806, 0.9511], ["Hg", "1a", 0.1819, 0.2007, 0.4248], ["Br", "1a", 0.3119, 0.6016, 0.1703], ["Br", "1a", 0.407, 0.0962, 0.6681], ["Br", "1a", 0.5852, 0.8982, 0.1855], ["Br", "1a", 0.7614, 0.4358, 0.7479], ["Br", "1a", 0.9143, 0.2946, 0.2284], ["Br", "1a", 1.0073, 0.7936, 0.7197]], "relaxed_in": "r²SCAN+U+rVV10 (U = 3 eV on Cu)", "starting_structure": "a calculated one from the Alexandria database"}, "ground_state": {"method": "r²SCAN+U+rVV10", "program": "dft", "energy_above_hull_meV_per_atom": 53, "magnetic_order": "antiferromagnetic"}, "notes_on_the_results": {"notes": ["The remaining notes are on the crystal's structure and ground state.", "The electrons with a U may settle in several states, and this is the lowest that a search found in this cell."]}, "run_times": {"this_property": ["r²SCAN+U+rVV10 single point with electric field gradients (20 atoms, 72 k-points, spin-polarised): 3.2 min on 16 vCPUs (Intel Xeon)."]}}